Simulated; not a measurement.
{"formula": "Rb2KHfOF5", "space_group": "I4mm", "property": "electric field gradients and quadrupole couplings", "method": {"name": "r²SCAN", "program": "dft", "known_error": "In our tests on 74 crystals, 83 quadrupole couplings of various elements lay typically 10% from the measured ones, and within 25% four times in five, though small ones can be far off."}, "notes": ["The gradients are for atoms at rest. Vzz is the tensor's principal value of largest size. A coupling is the size of eQVzz/h, for the isotope's tabulated quadrupole moment Q (Stone, IAEA, INDC(NDS)-0833, 2021). A site's number counts its element's sites in the structure's order.", "Spin–orbit coupling is left out, which can move the gradients at and beside Hf. In our tests it moved some heavy elements' by next to nothing, and Bi's in Bi₂Se₃ by over half.", "The remaining notes are on the crystal's structure and ground state.", "The gap of a halide in r²SCAN is typically 25 to 35% too narrow, by our tests."], "caution": "Some of these results are doubtful; see the notes after them.", "values": {"sites": {"Rb": {"Vzz_1e21_V_per_m2": 2.79, "asymmetry": 0.94, "isotope": "87Rb", "quadrupole_coupling_size_MHz": 9.0, "highest_NQR_line_MHz": 5.12}, "K": {"Vzz_1e21_V_per_m2": -1.13, "asymmetry": 0.0, "Vzz_axis": "along c (along its bonds to F and O)", "isotope": "39K", "quadrupole_coupling_size_MHz": 1.65, "highest_NQR_line_MHz": 0.823}, "Hf": {"Vzz_1e21_V_per_m2": -23.9, "asymmetry": 0.0, "isotope": "177Hf", "quadrupole_coupling_size_MHz": 1949, "highest_NQR_line_MHz": 418}, "O": {"Vzz_1e21_V_per_m2": -4.88, "asymmetry": 0.0, "isotope": "17O", "quadrupole_coupling_size_MHz": 3.02, "highest_NQR_line_MHz": 0.905}, "F1": {"Vzz_1e21_V_per_m2": 1.44, "asymmetry": 0.0}, "F2": {"Vzz_1e21_V_per_m2": 2.34, "asymmetry": 0.98}}}, "structure": {"cell": {"a": 6.41, "c": 9.229}, "sites": [["Rb", "4b", 0, 0.5, 0], ["K", "2a", 0, 0, 0.2353], ["Hf", "2a", 0, 0, 0.7519], ["O", "2a", 0, 0, 0.9542], ["F", "2a", 0, 0, 0.5143], ["F", "8c", 0.2231, 0.2231, 0.7237]], "relaxed_in": "r²SCAN", "starting_structure": "a calculated one from the Alexandria database"}, "ground_state": {"method": "r²SCAN", "program": "dft", "energy_above_hull_meV_per_atom": 38, "magnetic_order": "none"}, "notes_on_the_results": {"notes": ["Where the asymmetry is near 1, Vzz's sign and axis say little."]}, "run_times": {"this_property": ["r²SCAN single point with electric field gradients (10 atoms, 200 k-points): 14 s on 4 vCPUs (Intel Xeon)."]}}